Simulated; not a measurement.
{"formula": "La3IrO7", "space_group": "Cmcm", "property": "effective masses", "method": {"name": "r²SCAN without spin–orbit coupling or phonons, as the bare bands' conductivity masses, averaged over each edge's carriers at 300 K", "program": "The DFT code and BoltzTraP2 26.3.1"}, "notes": ["A carrier's mass is the harmonic mean over directions.", "The distance to the next band is the least at one k-point, among the states within 0.1 eV of the edge.", "The masses are averaged over magnetic domains.", "Spin–orbit coupling on its heavy atoms can change the masses markedly.", "The moments are held in their order, which a real crystal may have lost at 300 K. Another order, even of nearly the same energy, can halve or double a heavy mass.", "The remaining notes are on the crystal's structure and ground state.", "The ground state's band edges weren't searched for again with spin–orbit coupling, so its gap with that may be too wide. The ground state's two gaps alone don't show whether spin–orbit coupling has inverted the bands.", "The magnetic orders were compared without spin–orbit coupling, which is strong on Ir, and can change which is lowest.", "r²SCAN can choose the wrong magnetic order, or give one to a crystal that really has none."], "caution": "Some of these results are doubtful; see the notes after them.", "values": {"electron_mass_mₑ": 3.7, "electron_masses_by_direction_mₑ": {"along c": 1.6, "along a": 8.4, "along b": 19}, "electron_density_of_states_mass_mₑ": 6.7, "effective_density_of_conduction_states_at_300_K_per_cm3": 4.4e+20, "distance_to_the_next_conduction_band_of_its_spin_eV": 0.0, "hole_mass_mₑ": 5.1, "hole_masses_by_direction_mₑ": {"along c": 2.7, "along a": 7.7, "along b": 11}, "hole_density_of_states_mass_mₑ": 7.0, "effective_density_of_valence_states_at_300_K_per_cm3": 4.6e+20, "distance_to_the_next_valence_band_of_its_spin_eV": 0.0}, "structure": {"cell": {"a": 11.264, "b": 7.446, "c": 7.608}, "sites": [["La", "4a", 0, 0, 0], ["La", "8g", 0.2208, 0.3156, 0.25], ["Ir", "4b", 0, 0.5, 0], ["O", "4c", 0, 0.4112, 0.25], ["O", "8g", 0.1299, 0.031, 0.25], ["O", "16h", 0.1249, 0.3199, 0.542]], "relaxed_in": "r²SCAN", "starting_structure": "a calculated one from the Materials Project"}, "ground_state": {"method": "r²SCAN", "program": "dft", "energy_above_hull_meV_per_atom": 0, "magnetic_order": "antiferromagnetic"}, "notes_on_the_results": {"notes": ["The gap of these bands, 0.26 eV, is well under HSE06's, 1.38, but HSE06 can overstate the gaps of such compounds, so either may be the nearer.", "The real crystal may be a metal, without these band edges.", "The magnetic cell is twice as large as the crystal's primitive cell. That folds the bands, so the next band can be the same one, brought from another wavevector.", "The remaining notes are on the crystal's structure and ground state.", "Without a U, the gap in r²SCAN of a compound with moments on an open d shell can be several times too narrow.", "By the formula's charges, its Ir has four 5d electrons, and in an octahedron spin–orbit coupling usually leaves such an ion with no moment (J = 0). So the real crystal may well have no moments on Ir, and no order of them. In our tests K₂OsBr₆ and Ba₂YIrO₆ kept their moments even with the coupling, though both are really non-magnetic (Warzanowski et al., doi:10.1103/PhysRevB.108.125120, 2023; and Hammerath et al., arXiv:1707.06027, 2017)."], "on_the_method": {"known_error": "We have no test on magnets or on bands as narrow as its electrons' and holes', whose masses depend strongly on the functional, and whose real carriers often hop as small polarons."}}, "run_times": {"this_property": ["r²SCAN single point with band energies, 9 runs (44 atoms, 160 k-points, spin-polarised): from 2.1 min (bands at 51 k-points) to 19 min (bands at 160 k-points) on 16 vCPUs, summing to 73 min.", "BoltzTraP2, band interpolation and Boltzmann transport (44 atoms, 16 bands, 515 irreducible k-points): 16 s on 4 vCPUs (AMD EPYC).", "Together these used 20 vCPU-hours."]}}